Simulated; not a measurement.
{"formula": "Sr2IrO5", "space_group": "Pnma", "property": "orbital make-up of the electronic states", "method": {"name": "r²SCAN, with Löwdin's projections of the states", "program": "our DFT code", "known_error": "In our tests on 61 crystals, our DFT code and VASP agreed within 0.05 eV on a centre and 1 point on a share nine times in ten, but another choice of orbitals often changes a share by 10 to 60% of itself, and typically moves a centre by 0.1 eV, or by 0.3 for an early metal's d and 0.7 for a metal's p."}, "notes": ["Our DFT code projects the states on free atoms' orbitals, made orthogonal by Löwdin's method, and our own script averages over energy, so counts and shares are approximate.", "A shell's centre is the mean energy of the middle 80% of its filled states, over all its element's atoms, and its marks are the means around their 10% and 90% points. Its count includes its share of the bonds, so a formally empty shell has one too.", "What a shell has below the lowest energy that is counted, as in the 2s bands of N, O and F, is left out, so its count can be short.", "Energies are from the valence-band top, and states are counted down to −12 eV. A shell may have gaps between its marks, so its centre is a mean and needn't be a level. Weight in a distant band can pull a mark far out, and the centre too.", "The shares of the highest filled and the lowest empty state are means over any states that are degenerate with them. Those within 0.3 eV can differ, since a flatter band nearby can outweigh that state.", "The rest of the states lies in shells that aren't named, such as most elements' outer s, or in no orbital, as between the atoms. Most metals' empty p shells aren't projected on, so their neighbours' counts and shares take in part of that weight.", "The empty d shell of Sr is projected on for the shares, and not for the counts.", "The d shell of Sr is wide enough to take in part of the neighbours' states, so its weight in the filled states can be too high.", "These states are calculated without spin–orbit coupling, which would split Ir 5d.", "The remaining notes are on the crystal's structure and ground state.", "With spin–orbit coupling a gap in r²SCAN is usually too narrow, so it needn't be nearer the real one than the gap without.", "The magnetic orders were compared without spin–orbit coupling, which is strong on Ir, and can change which is lowest.", "r²SCAN can choose the wrong magnetic order, or give one to a crystal that really has none."], "caution": "The crystal's structure or ground state is in some doubt; see the notes after the results.", "structure": {"cell": {"a": 7.161, "b": 5.487, "c": 11.016}, "sites": [["Sr", "4c", 0.0199, 0.25, 0.2136], ["Sr", "4c", 0.3316, 0.25, 0.9184], ["Ir", "4c", 0.3205, 0.25, 0.5614], ["O", "4a", 0, 0, 0], ["O", "4c", 0.2139, 0.25, 0.3971], ["O", "4c", 0.4581, 0.25, 0.7069], ["O", "8d", 0.1623, 0.0014, 0.6127]], "relaxed_in": "r²SCAN", "starting_structure": "a calculated one from the Alexandria database"}, "values": {"filled_shells": {"Ir 5d": {"electrons_per_atom": 6.0, "centre_eV": -5.19, "lower_mark_eV": -7.1, "upper_mark_eV": -0.4}, "O 2p": {"electrons_per_atom": 5.0, "centre_eV": -2.85, "lower_mark_eV": -6.1, "upper_mark_eV": -0.8}}, "shares_within_0.3_eV_of_the_valence_band_top_percent": {"O 2p": 60, "Ir 5d": 34, "Sr 4d": 4, "the rest": 2}, "shares_within_0.3_eV_of_the_conduction_band_bottom_percent": {"Ir 5d": 49, "O 2p": 43, "Sr 4d": 5, "the rest": 3}, "shares_of_the_highest_filled_state_percent": {"O 2p": 63, "Ir 5d": 34, "Sr 4d": 1, "the rest": 2}, "shares_of_the_lowest_empty_state_percent": {"Ir 5d": 51, "O 2p": 39, "Sr 4d": 6, "the rest": 4}}, "ground_state": {"method": "r²SCAN", "program": "our DFT code", "energy_above_hull_meV_per_atom": 2, "magnetic_order": "antiferromagnetic"}, "notes_on_the_results": {"notes": ["The remaining notes are on the crystal's structure and ground state.", "The ground state's band edges weren't searched for again with spin–orbit coupling, so its gap with that may be too wide.", "Without a U, the gap in r²SCAN of a compound with moments on an open d shell can be several times too narrow."]}, "run_times": {"this_property": ["Our DFT code, r²SCAN single point with density of states, 2 runs (32 atoms, 72 k-points, 400-point k-mesh for the density of states, spin-polarised): 4.0 min each on 16 vCPUs (AMD EPYC).", "Of these, the runs added for the analysis of the shells (methods run: r²SCAN) used 64 vCPU-minutes.", "Of these, the runs added for the analysis of the band edges (methods run: r²SCAN) used 63 vCPU-minutes.", "A calculation may also rest on runs that weren't added for it."]}}